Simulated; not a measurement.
{"formula": "La5IrS4", "space_group": "I4/m", "property": "band gap", "method": {"name": "HSE06, without phonons or spin–orbit coupling", "program": "dft", "known_error": "In our tests HSE06 closed several narrow gaps, of up to 0.3 eV, and an optical one of 0.75 eV. A zero can also be false where the real crystal has a lower symmetry."}, "notes": ["The calculation keeps the crystal's symmetry, so it could miss a gap that needs orbitals or charges to order, or atoms to pair."], "caution": "The crystal's structure or ground state is in some doubt; see the notes after the results.", "structure": {"cell": {"a": 9.303, "c": 5.975}, "sites": [["La", "2a", 0, 0, 0], ["La", "8h", 0.209, 0.402, 0], ["Ir", "2b", 0, 0, 0.5], ["S", "8h", 0.0964, 0.6958, 0]], "relaxed_in": "r²SCAN+rVV10", "starting_structure": "a guess, made by putting other elements into another crystal's structure, and relaxing or resizing it with learned potentials"}, "values": {"band_gap_eV": 0.0, "band_gap_with_spin_orbit_eV": null}, "ground_state": {"method": "r²SCAN+rVV10", "program": "dft", "energy_above_hull_meV_per_atom": 23, "band_gap_eV": 0.0, "band_gap_with_spin_orbit_eV": 0.0, "magnetic_order": "none"}, "notes_on_the_results": {"notes": ["HSE06 with spin–orbit coupling wasn't run, since so plain a metal would have no gap with it either.", "The remaining notes are on the crystal's structure and ground state.", "Learned potentials relaxed some other structures of this formula and put them higher, and DFT didn't calculate them, so one may still be lower."]}, "run_times": {"this_property": ["HSE06 single point with band energies (10 atoms, 81 k-points, bands at 6 k-points): 26 s on 16 vCPUs (AMD EPYC).", "HSE06 single point (10 atoms, 81 k-points): 29 s on 16 vCPUs (Intel Xeon).", "Together these used 15 vCPU-minutes."]}}